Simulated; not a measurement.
{"series": "Capture at the levels of O_As–v_As in zinc-blende GaAs", "what_changes": "the charge", "about": "These values are gathered from the members' own records, and the series may have further members that aren't given here. A pair of members is compared in the methods that have both. The methods disagree on it if two put it in opposite orders, each by more than any stated margin, and it's otherwise too close to tell if one is within that margin. Signs are counted likewise. A percentage is null where the mean size is within the margin. Agreement between methods doesn't show that they're right.", "quantities": [{"quantity": "the level above the valence band, in eV", "methods_and_checks": ["DFT, in supercells of 120 to 224 sites, with the screened hybrid HSE06, r²SCAN with 1/ε∞ of exact exchange (DD-r²SCAN), the middle-range hybrid HISS and plain r²SCAN. Each has its own band edges and its own curves, along the line between the two charges' minima. A small v is a vacancy. HSE06's levels passed their lab check, missing 55 measured ones, mostly in Si, Ge and GaN, by 0.13 eV on average (10% of the gap), while HISS's and r²SCAN's failed it. HSE06's differences within a host missed by 0.14 eV, nearly their own mean size, its only three in oxides were about 0.4 eV too shallow, and no gate oxide or silicon nitride was checked."], "members": [{"member": "(+2/+1)", "note": "+1 is never the stable charge. Its own record has further notes.", "DD-r²SCAN": 0.41, "HISS": 0.71, "r²SCAN": 0.16}, {"member": "(+1/0)", "note": "+1 is never the stable charge. Its own record has further notes.", "r²SCAN": 0.18}, {"member": "(0/-1)", "note": "-1 is never the stable charge. Its own record has further notes. The search for starts, in HSE06 or r²SCAN, met a state well under its own lowest O_As–v_As(-1), at this charge or another, in which the host had rearranged further or another defect had formed. That state wasn't taken as a start.", "HSE06": 1.21, "DD-r²SCAN": 1.15, "HISS": 1.45, "r²SCAN": 0.92}, {"member": "(-1/-2)", "note": "-1 is never the stable charge. Its own record has further notes. The search for starts, in HSE06 or r²SCAN, met a state well under its own lowest O_As–v_As(-1), at this charge or another, in which the host had rearranged further or another defect had formed. That state wasn't taken as a start. The search for starts, in HSE06 or r²SCAN, met a state well under its own lowest O_As–v_As(-2), at this charge or another, in which the host had rearranged further or another defect had formed. That state wasn't taken as a start.", "HSE06": 1.06, "DD-r²SCAN": 1.07, "HISS": 1.3, "r²SCAN": 0.83}]}, {"quantity": "the mean of the two charges' relaxation energies, in eV", "methods_and_checks": ["DFT, in supercells of 120 to 224 sites, with the screened hybrid HSE06, r²SCAN with 1/ε∞ of exact exchange (DD-r²SCAN), the middle-range hybrid HISS and plain r²SCAN. Each has its own band edges and its own curves, along the line between the two charges' minima. A small v is a vacancy. These missed their lab check: 20 in HSE06, mostly in GaN, were too large by 0.17 eV on average (53% of their mean), as an offset and not a factor, though changes within a host were good to 28%."], "members": [{"member": "(+2/+1)", "note": "+1 is never the stable charge. Its own record has further notes."}, {"member": "(+1/0)", "note": "+1 is never the stable charge. Its own record has further notes. HSE06's, DD-r²SCAN's, HISS's and r²SCAN's rest on an extended curve."}, {"member": "(0/-1)", "note": "-1 is never the stable charge. Its own record has further notes."}, {"member": "(-1/-2)", "note": "-1 is never the stable charge. Its own record has further notes."}]}, {"quantity": "the classical barrier to capturing an electron, in eV, where the level is in the gap and the curves give one under 2.5", "methods_and_checks": ["DFT, in supercells of 120 to 224 sites, with the screened hybrid HSE06, r²SCAN with 1/ε∞ of exact exchange (DD-r²SCAN), the middle-range hybrid HISS and plain r²SCAN. Each has its own band edges and its own curves, along the line between the two charges' minima. A small v is a vacancy. These missed their lab check: half of 16 in HSE06 were 0.12 to 2.3 eV where the measured activation energy is under 0.09, so a high one doesn't show that the real capture is slow."], "members": [{"member": "(+2/+1)", "note": "+1 is never the stable charge. Its own record has further notes. HSE06's is 0.3 to 0.9, by where the extension begins."}, {"member": "(+1/0)", "note": "+1 is never the stable charge. Its own record has further notes. HSE06's is not found, as the level stops moving."}, {"member": "(0/-1)", "note": "-1 is never the stable charge. Its own record has further notes.", "HSE06": 0.03, "DD-r²SCAN": 0.02, "HISS": 0.01, "r²SCAN": 0.06}, {"member": "(-1/-2)", "note": "-1 is never the stable charge. Its own record has further notes.", "HSE06": 0.04, "DD-r²SCAN": 0.06, "HISS": 0.06, "r²SCAN": 0.07}], "agreement": {"margin": 0.03, "all methods": {"on_each_member's_sign": {"disagree": 0}, "on_each_pair's_order": {"agree": 0, "disagree": 0}}, "DD-r²SCAN against HSE06": {"on_each_member's_sign": {"disagree": 0}, "on_each_pair's_order": {"agree": 0, "disagree": 0}, "mean_difference": 0.005, "mean_absolute_difference_as_percent_of_the_mean_size": 42.9, "mean_absolute_difference_in_changes_between_members_as_percent_of_their_mean_size": null}, "HISS against HSE06": {"on_each_member's_sign": {"disagree": 0}, "on_each_pair's_order": {"agree": 0, "disagree": 0}, "mean_difference": 0.0, "mean_absolute_difference_as_percent_of_the_mean_size": 57.1, "mean_absolute_difference_in_changes_between_members_as_percent_of_their_mean_size": null}, "r²SCAN against HSE06": {"on_each_member's_sign": {"disagree": 0}, "on_each_pair's_order": {"agree": 0, "disagree": 0}, "mean_difference": 0.03, "mean_absolute_difference_as_percent_of_the_mean_size": 85.7, "mean_absolute_difference_in_changes_between_members_as_percent_of_their_mean_size": null}}}, {"quantity": "the classical barrier to capturing a hole, in eV, where the level is in the gap and the curves give one under 2.5", "methods_and_checks": ["DFT, in supercells of 120 to 224 sites, with the screened hybrid HSE06, r²SCAN with 1/ε∞ of exact exchange (DD-r²SCAN), the middle-range hybrid HISS and plain r²SCAN. Each has its own band edges and its own curves, along the line between the two charges' minima. A small v is a vacancy. These missed their lab check: half of 16 in HSE06 were 0.12 to 2.3 eV where the measured activation energy is under 0.09, so a high one doesn't show that the real capture is slow."], "members": [{"member": "(+2/+1)", "note": "+1 is never the stable charge. Its own record has further notes. HISS's rests on an extended curve.", "HSE06": 0.01, "DD-r²SCAN": 0.01, "HISS": 0.01, "r²SCAN": 0.06}, {"member": "(+1/0)", "note": "+1 is never the stable charge. Its own record has further notes. HSE06's, DD-r²SCAN's, HISS's and r²SCAN's rest on an extended curve.", "HSE06": 0.01, "DD-r²SCAN": 0.01, "HISS": 0.0, "r²SCAN": 0.05}, {"member": "(0/-1)", "note": "-1 is never the stable charge. Its own record has further notes. HSE06's, DD-r²SCAN's and r²SCAN's rest on an extended curve."}, {"member": "(-1/-2)", "note": "-1 is never the stable charge. Its own record has further notes. HSE06's rests on an extended curve."}]}]}